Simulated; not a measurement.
{"property": "capture of carriers at a defect's level", "host": "wurtzite GaN", "formula": "GaN", "space_group": "P6_3mc", "defect": "Mn on a site of Ga", "symbol": "Mn_Ga", "level": "(+2/+1)", "series": ["Capture at the levels of Mn_Ga in wurtzite GaN", "Capture at the (+2/+1) level of Mn_Ga in wurtzite GaN, alone and with a neighbouring defect", "Capture at the (+2/+1) level of defects on a site of Ga in wurtzite GaN", "Capture at the (+2/+1) level of Mn on a cation's site, in several hosts"], "method": "Every value is calculated by DFT, and not measured, in our plane-wave PAW DFT code. Each is under its method's name: the screened hybrid HSE06; DD-r²SCAN, which is r²SCAN with a share of 1/ε∞ = 0.184 of unscreened exact exchange; the middle-range hybrid HISS; or plain r²SCAN, whose gap is too narrow. The cell has 156 sites, on r²SCAN's lattice, with one mean-value k-point and smooth cutoffs centred on 480 eV (HSE06 and HISS) and 510 eV (DD-r²SCAN and r²SCAN). Each charge's start came from a search of many sites, shapes and spins in r²SCAN and HSE06, on an earlier build. HSE06 relaxed those starts. To find two states that a downhill path joins, one charge's structure is then given the other charge and relaxed. Each method relaxed both states at those spins, and followed each along the line through the minima, with closed shells kept unpolarised. Lower electronic states were searched for at both minima's structures, and not at the other points. The points take a looser SCF tolerance than the default, which moved a test's energy by under 0.2 meV. Where the carrier leaves its orbital on the defect, the difference of the two curves is extended as a straight line. Levels have Kumagai and Oba's correction (Phys. Rev. B 89, 195205), and count from that method's own band edges. The ions beyond the cell are added, as a second vibration that a point charge displaces, to the relaxation energies, Huang–Rhys factors, light, barriers and cross-sections. Cross-sections follow Alkauskas, Yan and Van de Walle (Phys. Rev. B 90, 075202), on each method's anharmonic curves. All take HSE06's electron–phonon coupling with the bands within 26 meV of the edge, uncorrected for the cell's charge, and a point charge's Sommerfeld factor at HSE06's harmonic mean mass. That analysis is by our own code. There is no spin–orbit coupling, dispersion term, vibrational entropy or narrowing of the gap by vibrations.", "lab_check": {"result": "This kind missed most of the marks that were set before it was compared with measurements. Only its levels passed. The figures are HSE06's, mostly for Si, Ge and GaN, and no gate oxide or silicon nitride was checked.", "levels": "Passed in HSE06 and DD-r²SCAN, and missed in the other two. 55 of 57 were found, and missed by 0.13 eV on average (10% of the gap), and by up to 0.67. DD-r²SCAN's missed by 0.13, HISS's by 0.18 and r²SCAN's by 0.28. Differences within a host missed by 0.14 eV, which is 90% of their mean size, though those over 0.2 eV had the right sign in 93% of pairs. The only three in oxides (Ga₂O₃ and ZnO) were all about 0.4 eV too shallow (34 to 71% of their depth). HSE06's gaps of GaN and AlN are 8% too narrow, and the other hybrids' 5 to 16% too wide. Oxides' gaps may be further off.", "relaxation_energies": "Missed. 20 were too large by 0.17 eV on average (53% of the measured mean), as an offset and not a factor, and the other hybrids' were larger still. In GaN about 0.07 eV of that comes from how the measured ones are defined. Changes within a host were good to 28%, and those over 0.1 eV had the right sign in 96% of pairs. Ten phonon energies were 37% too low, largely as they leave out the ions beyond the cell.", "light": "Missed. All 16 energies were too low, by 0.45 eV on average (17%; DD-r²SCAN's missed by 12% and HISS's by 11%) and by up to 1.3 in ZnO, though changes over 0.2 eV within a host all had the right sign. Ten widths in GaN were within 11% on average, but their order was unreliable.", "cross_sections": "Missed badly. 30 of 44 got a value. The 16 that release under three times their relaxation energy were off by a median factor of 10, and by up to 10⁵. The other 14 were off by a median factor of about 6,000, and by up to 10¹⁰ or more, nearly all too low, as were all 7 at attractive centres.", "barriers": "Missed. The cross-sections' own had a value for only 11, which missed by 0.02 eV on average, or as much as their size. Of the 16 classical barriers on the curves, 8 were under 0.1 eV, and the rest were 0.12 to 2.3 eV. So a high barrier or a small cross-section here doesn't show that the real capture is slow."}, "known_error": "A random sample, of 69 levels of 25 defects, was repeated in HSE06 in a cell about twice as large, at one k-point. In gaps over 2 eV the levels moved by 0.3% of the gap on average, the relaxation energies by 1.5% of their mean and the barriers by 5% of theirs. In narrower gaps those were 1.3%, 7% and 27%, the last mostly in a few cases. Cross-sections typically moved under twofold, but at worst by over 10⁵ (in Ge). By the later, fuller set of those repeats, about one in nine distances between the minima, and one in seven Huang–Rhys factors, moved by 10% or more. Searching 26 crossings in all coordinates changed their barriers by about 20% of their mean, and lowered 5 by over 0.1 eV. In a small cell, VASP's HSE06 repeated 172 sums of the two relaxation energies to 0.3% of their mean in the wider gaps, and to 0.5% in the narrower. In one more it ended in another electronic state, and was 55% higher. A barrier that rests on an extended curve is rough. Searching 61 defects again, with three times the random moves, found a lower state at 7 of their 183 stable charges (4%).", "definitions": "Q is the mass-weighted distance along the straight line from the higher charge's minimum (x = 0) to the lower's (x = 1). A charge's relaxation energy is its energy at the other's structure above its own minimum. Its phonon energy is from the cell's curvature along Q about that minimum, and its Huang–Rhys factor counts the phonons in its relaxation. A barrier on the curves is the least classical energy at which the two states meet, with the carrier at its band's edge. Tunnelling or a crossing off the line can make a real activation energy far lower, and a repulsive centre's field adds to it. Marcus's is (released − λ)²/4λ, for the mean relaxation energy λ, where the two are within twofold. A capture is inverted if it releases more than the final charge's relaxation energy. Light's energies are vertical ones, between the level and that band's edge. They're given where they lie in the gap and both charges keep the carrier on the defect, and don't show that it glows. A width is at half height, for a Gaussian. It takes one vibration along the line for all those in the cell, and so is narrower than they would give wherever soft and stiff ones both take part. A cross-section is for direct capture by many phonons alone, into one final structure, and is the coefficient over √(3kT/m), with the density-of-states mass. It leaves out capture through excited or hydrogen-like states, other vibrations, Auger capture and light, so a real one can be far larger. The carrier is taken to be in its band, though many oxides trap holes by themselves. A host's atom between the sites, with an empty site beside it, has sometimes just swung aside by about 1 Å, with its bonds whole. A small v is a vacancy.", "band_gap_eV": {"HSE06": 3.21, "DD-r²SCAN": 3.69, "HISS": 4.06, "r²SCAN": 2.36}, "level_above_valence_band_eV": {"HSE06": 0.46, "DD-r²SCAN": 0.59, "HISS": 0.43, "r²SCAN": 0.39}, "distance_between_the_minima_u½Å": {"HSE06": 1.35, "DD-r²SCAN": 1.35, "HISS": 1.38, "r²SCAN": 1.32}, "longest_move_of_an_atom_Å": {"HSE06": 0.15, "DD-r²SCAN": 0.16, "HISS": 0.16, "r²SCAN": 0.13}, "part_of_each_relaxation_energy_from_ions_beyond_the_cell_eV": 0.14, "states": [{"charge": 2, "net_spin_μB": 2, "structure_in_HSE06": "One Mn lies on a 4-fold site of Ga, with 4 N at 1.80 to 1.81 Å.", "relaxation_energy_eV": {"HSE06": 0.64, "DD-r²SCAN": 0.62, "HISS": 0.63, "r²SCAN": 0.58}, "phonon_energy_meV": {"HSE06": 52, "DD-r²SCAN": 51, "HISS": 51, "r²SCAN": 48}, "Huang_Rhys_factor": {"HSE06": 11.0, "DD-r²SCAN": 11.0, "HISS": 11.0, "r²SCAN": 11.0}}, {"charge": 1, "net_spin_μB": 3, "structure_in_HSE06": "One Mn lies on a 4-fold site of Ga, with 4 N at 1.87 to 1.94 Å.", "relaxation_energy_eV": {"HSE06": 0.76, "DD-r²SCAN": 0.76, "HISS": 0.83, "r²SCAN": 0.66}, "phonon_energy_meV": {"HSE06": 52, "DD-r²SCAN": 51, "HISS": 52, "r²SCAN": 49}, "Huang_Rhys_factor": {"HSE06": 14.0, "DD-r²SCAN": 14.0, "HISS": 15.0, "r²SCAN": 12.0}}], "electron_capture": {"reaction": "Mn_Ga(+2) + e⁻ → Mn_Ga(+1)", "centre": "attractive", "energy_released_eV": {"HSE06": 2.76, "DD-r²SCAN": 3.1, "HISS": 3.63, "r²SCAN": 1.98}, "barrier_rests_on_an_extended_curve_in": "HSE06, DD-r²SCAN, HISS and r²SCAN", "barrier_on_the_curves_eV": {"HISS": "over 2.5"}, "Marcus's_barrier_eV": {"HSE06": 1.5, "DD-r²SCAN": 2.11, "HISS": "over 2.5", "r²SCAN": 0.75}, "emitted_light_eV": {"HSE06": 1.99, "DD-r²SCAN": 2.34, "HISS": 2.8, "r²SCAN": 1.32}, "its_width_at_0_K_eV": {"HSE06": 0.52, "DD-r²SCAN": 0.53, "HISS": 0.56, "r²SCAN": 0.47}, "doubts_on_the_cross_section": "In HSE06 the capture releases over three times its relaxation energy, where one vibration gives far too little, and other routes usually take over. The coupling along the line is very weak, as it is where symmetry forbids it, so other vibrations, or a band just past the edge, may carry the capture. An attractive centre often captures much faster through its hydrogen-like states.", "direct_multiphonon_cross_section_at_300_K_cm²": {"HSE06": "under 1e-24", "DD-r²SCAN": "under 1e-24", "HISS": "under 1e-24", "r²SCAN": 4e-22}, "in_HSE06": {"coupling_eV_per_u½Å": 0.0014, "coupling_taken_at": "Mn_Ga(+1)", "Sommerfeld_factor_at_300_K": 15.0}}, "hole_capture": {"reaction": "Mn_Ga(+1) + h⁺ → Mn_Ga(+2)", "centre": "repulsive", "energy_released_eV": {"HSE06": 0.46, "DD-r²SCAN": 0.59, "HISS": 0.43, "r²SCAN": 0.39}, "barrier_on_the_curves_eV": {"HSE06": 0.02, "DD-r²SCAN": 0.0, "HISS": 0.02, "r²SCAN": 0.02}, "Marcus's_barrier_eV": {"HSE06": 0.02, "DD-r²SCAN": 0.0, "HISS": 0.03, "r²SCAN": 0.02}, "absorbed_light_that_frees_the_carrier_eV": {"HSE06": 1.22, "DD-r²SCAN": 1.35, "HISS": 1.26, "r²SCAN": 1.04}, "direct_multiphonon_cross_section_at_300_K_cm²": {"HSE06": 7.3e-17, "DD-r²SCAN": 1.4e-16, "HISS": 6.8e-17, "r²SCAN": 6.6e-17}, "its_range_among_the_hybrids_in_decades": 0.3, "in_HSE06": {"coupling_eV_per_u½Å": 0.062, "coupling_taken_at": "Mn_Ga(+2)", "Sommerfeld_factor_at_300_K": 0.0056, "coefficient_at_300_K_cm³_per_s": 7.3e-10, "cross_section_cm²": {"150 K": 1.7e-17, "450 K": 1.3e-16}, "its_activation_energy_near_300_K_eV": 0.04}}, "agreement_between_methods": {"the_level_lies": {"in the gap's lower half": "HSE06, DD-r²SCAN, HISS and r²SCAN"}, "the_lower_barrier_on_the_curves_is": {"the hole's": "HSE06, DD-r²SCAN, HISS and r²SCAN"}, "the_electron's_capture_is": {"inverted": "HSE06, DD-r²SCAN, HISS and r²SCAN"}, "the_hole's_capture_is": {"not inverted": "HSE06, DD-r²SCAN, HISS and r²SCAN"}, "range_of_λ_among_the_hybrids_as_percent_of_its_mean": 6}, "atoms_in_HSE06": {"orbital_that_takes_the_carrier": "By Löwdin's projections at x = 0.5 and one k-point, which can make like atoms differ, it has 38% on Mn1 (mostly d), 26% on N2 (mostly p) and 12% on N1 (mostly p), and 2% on the half of the atoms that is furthest from the defect.", "bonds_and_near_distances_that_change_most_Å_from_+2_to_+1": ["N2–Mn1 1.803 → 1.937", "N2–Ga3 2.045 → 1.948", "N1–Ga2 2.045 → 1.960", "N1–Mn1 1.803 → 1.883", "N2–Ga4 2.045 → 1.966", "Ga1–N2 2.055 → 1.983"], "columns": "atom | place at x = 0, in Å from the defect's middle | move to x = 1, in Å | moments at x = 0 and 1, in μB | Bader charges likewise", "nearest_atoms": ["Mn1 | 0.00 0.00 0.00 | 0.01 0.01 -0.01 | 2.09 2.95 | 1.70 1.66", "N1 | 1.48 -0.85 -0.59 | 0.05 -0.09 0.00 | -0.04 -0.02 | -1.47 -1.57", "N2 | 0.00 1.71 -0.59 | -0.02 0.15 -0.02 | -0.04 0.07 | -1.47 -1.66", "N3 | -1.48 -0.85 -0.58 | -0.03 -0.06 -0.01 | -0.04 -0.06 | -1.47 -1.53", "N4 | 0.00 0.00 1.81 | 0.01 0.00 0.05 | -0.03 -0.06 | -1.47 -1.52", "Ga1 | 0.00 1.82 -2.64 | -0.01 0.03 0.05 | 0.01 0.01 | 1.69 1.69", "Ga2 | 1.58 -2.80 0.03 | 0.01 -0.01 -0.01 | 0.01 0.02 | 1.69 1.70", "Ga3 | -1.64 2.77 0.03 | 0.02 0.03 -0.02 | 0.01 0.01 | 1.69 1.69", "Ga4 | 1.64 2.77 0.03 | -0.04 0.01 -0.02 | 0.01 0.01 | 1.69 1.69"]}, "curves_in_HSE06": {"columns": "x | Q in u½Å | the cell's energy in eV above its own minimum, of Mn_Ga(+2) | of Mn_Ga(+1). Brackets mark a point that the curve leaves out, as one charge's electrons are changing their state there or before it, and a dash one that wasn't obtained.", "points": ["-1.89 | -2.55 | 2.623 | –", "-1.43 | -1.93 | 1.420 | –", "-0.97 | -1.31 | 0.621 | –", "-0.50 | -0.68 | 0.158 | (1.327)", "0.00 | 0.00 | 0.000 | 0.621", "0.25 | 0.34 | 0.035 | 0.344", "0.50 | 0.67 | 0.135 | 0.150", "0.75 | 1.01 | 0.292 | 0.037", "1.00 | 1.35 | 0.497 | 0.000", "1.49 | 2.00 | 1.008 | 0.131", "2.05 | 2.76 | (1.542) | 0.584", "2.64 | 3.56 | – | 1.382", "3.30 | 4.44 | – | 2.582"]}, "host_crystal": {"primitive_cell_Å": ["3.1839 0.0000 0.0000", "-1.5920 2.7574 0.0000", "0.0000 0.0000 5.1846"], "supercell_matrix": [[3, -1, 1], [-2, -3, 2], [1, -2, -2]], "nearest_image_Å": 12.6, "means_over_directions_in_r²SCAN": {"optical_permittivity": 5.43, "static_permittivity": 9.95, "mean_longitudinal_optical_phonon_meV": 91}, "masses_of_one_band_and_valley_in_HSE06": {"electron": {"density_of_states": 0.2, "harmonic_mean": 0.2}, "hole": {"density_of_states": 1.4, "harmonic_mean": 0.51}}}, "run_times": ["HSE06 relaxation and search for lower electronic states in our DFT code, 3 runs (156 atoms): 22 to 47 s each on one H200.", "HSE06 in our DFT code: both charges' relaxations, the points of both curves, and the searches for lower electronic states (156 atoms): 231 s on one H200.", "HSE06 relaxation of the perfect supercell, and band edges in the primitive cell, in our DFT code (156 atoms): 19 s on one H200.", "HSE06 electron–phonon couplings with the band edges in our DFT code (156 atoms): 137 s on one H200.", "DD-r²SCAN in our DFT code: both charges' relaxations, the points of both curves, and the searches for lower electronic states (156 atoms): 293 s on one H200.", "DD-r²SCAN relaxation of the perfect supercell, and band edges in the primitive cell, in our DFT code (156 atoms): 17 s on one H200.", "HISS in our DFT code: both charges' relaxations, the points of both curves, and the searches for lower electronic states (156 atoms): 310 s on one H200.", "HISS relaxation of the perfect supercell, and band edges in the primitive cell, in our DFT code (156 atoms): 28 s on one H200.", "r²SCAN in our DFT code: both charges' relaxations, the points of both curves, and the searches for lower electronic states (156 atoms): 724 s on 32 vCPUs (AMD EPYC).", "r²SCAN relaxation of the perfect supercell, and band edges in the primitive cell, in our DFT code (156 atoms): 12 s on one H200."]}